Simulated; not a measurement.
{"formula": "HgZn3O4", "space_group": "Pmn2_1", "property": "lattice thermal conductivity", "of": {"temperature_K": 600}, "method": {"name": "the phonons' Boltzmann equation with three-phonon, four-phonon and isotope scattering, and wave-like tunnelling between branches, on forces from r²SCAN", "program": "The DFT code, phono3py 4.13 and FourPhonon 1.3, with our own scripts for the force constants", "known_error": "In our tests near 300 K, some in PBEsol, crystals that were too anharmonic for this method or had imaginary modes came out at 0.3 to 4 times the measured value."}, "notes": ["Hg and Zn are ordered here on sites with like surroundings, over which a real sample may mix them at random. The conductivity is the ordered model's. Scattering by disorder is left out, so the disordered alloy's may be several times lower, above all where it mixes unlike masses.", "An element's sites are numbered in the order in which the structure lists them.", "Wavevectors q are in the reciprocal axes of the conventional cell.", "The values leave out spin–orbit coupling.", "The remaining notes are on the crystal's structure and ground state.", "The ground state's two gaps alone don't show whether spin–orbit coupling has inverted the bands.", "The gap of an oxide of Zn, Cd, In or tetravalent Sn in r²SCAN is often half the real one."], "caution": "Some of these results are doubtful; see the notes after them.", "values": {"conductivity_W_per_m_K": null}, "structure": {"cell": {"a": 6.677, "b": 5.777, "c": 5.411}, "sites": [["Hg", "2a", 0, 0.1637, 0], ["Zn", "2a", 0, 0.8217, 0.4977], ["Zn", "4b", 0.2486, 0.336, 0.4956], ["O", "2a", 0, 0.157, 0.4234], ["O", "2a", 0, 0.7935, 0.861], ["O", "4b", 0.2266, 0.6501, 0.3578]], "relaxed_in": "r²SCAN", "starting_structure": "a calculated one from the Alexandria database"}, "ground_state": {"method": "r²SCAN", "program": "dft", "energy_above_hull_meV_per_atom": 54, "magnetic_order": "none"}, "notes_on_the_results": {"notes": ["The conductivity isn't settled, since in displacements as large as thermal motion's at 600 K the cubic forces are 34.2% of the harmonic ones, and we trust force constants of the lattice at rest only up to 30%. Its phonons' widths are on average 4.9% of their frequencies. The fitted force constants give no imaginary phonon.", "The solution itself came to 2.16 W/(m K), as a mean over directions. That and the figures below may be far off, and count as no values. In our tests, crystals that were too anharmonic mostly came out at 0.4 to 0.9 times their measured conductivities, but CuI at 4 times. The force constants were fitted to the forces in 86 randomly displaced supercells, without the long-range forces of Born charges, for which the crystal's gap in r²SCAN is too narrow.", "By direction, the solution came to 2.23 W/(m K) along a, 1.75 along b and 2.49 along c.", "The heat capacity is 3.01 MJ/(m³ K). In displacements as large as classical thermal motion's, the cubic forces are 34% of the harmonic ones. The strongest bonds set that figure, which says little of a loosely held atom. Over all the modes, most of which carry little heat, the phonons' widths are on average 4.9% of their frequencies, and would be 3.3% without four-phonon scattering. Four-phonon collisions make 28% of the scattering of those that carry the heat.", "Half of the heat is carried by phonons below 82 cm⁻¹, and nine tenths below 178, in a spectrum that reaches 543 and whose widest gap runs from 244 to 320. Half is carried by free paths of over 5.3 nm, in modes that hold 1.9% of the heat capacity. Half is carried by phonons that are faster than 1.8 km/s, and half by those that live longer than 2.6 ps. These medians follow whichever modes still carry the heat, so more scattering can raise them.", "By frequency, in steps of 25 cm⁻¹ from zero, the shares of the heat are 24, 24, 1, 7, 12, 10, 11, 5 and 3%, with 4% above 225. By branch, counted from the lowest at each wavevector, the first 6 carry 19, 21, 6, 1, 1 and 0%, and the other 42 together 51%.", "These are the 8 modes with the largest shares of the heat on this mesh of 441 wavevectors, each with its number of equivalent wavevectors, its frequency, speed and lifetime, and their joint share: branch 2 at q = (1/7, 0, 1/9), ×4, 23 cm⁻¹, 2.0 km/s, 46 ps, 2.8%; branch 2 at q = (0, 1/7, 1/9), ×4, 26 cm⁻¹, 2.2 km/s, 33 ps, 2.6%; branch 2 at q = (0, 0, 1/9), ×2, 14 cm⁻¹, 1.9 km/s, 85 ps, 2.4%; branch 2 at q = (1/7, 1/7, 1/9), ×8, 28 cm⁻¹, 2.0 km/s, 20 ps, 2.4%; branch 3 at q = (1/7, 0, 0), ×2, 33 cm⁻¹, 4.0 km/s, 16 ps, 2.2%; branch 1 at q = (1/7, 1/7, 1/9), ×8, 23 cm⁻¹, 1.6 km/s, 29 ps, 2.2%; branch 1 at q = (0, 1/7, 0), ×2, 14 cm⁻¹, 1.9 km/s, 55 ps, 2.1%; branch 1 at q = (1/7, 0, 1/9), ×4, 19 cm⁻¹, 1.9 km/s, 39 ps, 2.0%. The modes nearest Γ also stand for the longer waves that the mesh misses, so their shares, and those of the lowest frequencies, depend on the mesh. The four-phonon rates are sampled at random, so the lifetime and share of a mode that is scattered mostly that way can be far off.", "It would be 45% higher without four-phonon scattering, 1% higher with one isotope of each element, and 1% lower by relaxation times, which treat every collision as resisting the flow. Tunnelling between modes gives 17% of it, or 0.36 W/(m K), which is left out of the shares of the heat above. Our own correction for the longest sound waves, which phono3py's mesh samples poorly, gives 10% of the conductivity. In grains of 100 nm, whose walls scatter every phonon, it is 1.80 W/(m K), or 83% as much. Of the heat in those grains, tunnelling aside, half is carried below 110 cm⁻¹ and nine tenths below 186, and the lowest three branches carry 35%. With the bulk crystal's tunnelling, the conductivity within such a grain is 1.88 W/(m K) along a, 1.46 along b and 2.07 along c. Tunnelling isn't calculated again for the mean values without four-phonon scattering, with one isotope of each element and in grains, but is held at 0.36 W/(m K).", "By the fitted force constants, the lowest optical mode at Γ is 44 cm⁻¹, moving the atoms mostly along a, with 85% of its kinetic energy on Hg and 10% on Zn; and the lowest mode of the waves that double the cell, at q = (0, 1/2, 0), is 32 cm⁻¹, moving the atoms mostly along a, with 71% of its kinetic energy on Hg and 21% on Zn (15% on Zn2). Under 40 cm⁻¹ the fit can be off by tens of cm⁻¹, and can hide a weak instability.", "At 600 K its phonons are strongly damped. Heat then also shifts their frequencies, which is left out, and can change the value by a third or more.", "A separate calculation of its harmonic spectrum, by frozen waves, found no imaginary mode at its own wavevectors."]}, "run_times": {"this_property": ["Drawing of randomly displaced supercells: 2 s on 4 vCPUs (AMD EPYC).", "r²SCAN single point, 90 runs: from 20 s (48 atoms, 36 k-points) to 1.7 min (80 atoms, 48 k-points) on 16 vCPUs (AMD EPYC), summing to 62 min.", "phono3py and FourPhonon, phonon Boltzmann transport with three-phonon scattering and randomly sampled four-phonon processes, after a fit of force constants to given forces (16 atoms, 441 three-phonon q-points): 3.0 min on 16 vCPUs (Intel Xeon).", "Together these used 17 vCPU-hours."]}}